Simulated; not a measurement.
{"formula": "C8H9F8N4NiP", "space_group": "C2/c", "property": "effective masses", "method": {"name": "r²SCAN+rVV10 without spin–orbit coupling or phonons, as the bare bands' conductivity masses, averaged over each edge's carriers at 300 K", "program": "The DFT code and BoltzTraP2 26.3.1"}, "notes": ["A carrier's mass is the harmonic mean over directions.", "The distance to the next band is the least at one k-point, among the states within 0.1 eV of the edge.", "The moments are held in their order, which a real crystal may have lost at 300 K. Another order, even of nearly the same energy, can halve or double a heavy mass.", "Values are capped at 50 mₑ. A heavier mass is only rough, and the interpolation's noise can make it far too light.", "The remaining notes are on the crystal's structure and ground state.", "Without a U, the gap in r²SCAN+rVV10 of a compound with moments on an open d shell can be several times too narrow.", "r²SCAN+rVV10 can choose the wrong magnetic order, or give one to a crystal that really has none."], "caution": "Some of these results are doubtful; see the notes after them.", "values": {"electron_mass_mₑ": 9.8, "electron_masses_by_direction_mₑ": {"along b": 4.0, "at 6° from [101]": 26, "at 6° from [10−1]": "over 50"}, "electron_density_of_states_mass_mₑ": 9.1, "effective_density_of_conduction_states_at_300_K_per_cm3": 6.8e+20, "distance_to_the_next_conduction_band_of_its_spin_eV": 0.0, "hole_mass_mₑ": 26, "hole_masses_by_direction_mₑ": {"along b": 15, "along a": 22, "normal to the ab plane": "over 50"}, "hole_density_of_states_mass_mₑ": 13, "effective_density_of_valence_states_at_300_K_per_cm3": 1.2e+21, "distance_to_the_next_valence_band_of_its_spin_eV": 0.0}, "structure": {"cell": {"a": 9.93, "b": 9.668, "c": 12.109, "beta": 100.53}, "sites": [["Ni", "4a", 0, 0, 0], ["C", "8f", 0.1638, 0.2528, 0.0723], ["C", "8f", 0.1869, 0.1947, 0.4039], ["C", "8f", 0.2108, 0.2079, 0.5944], ["C", "8f", 0.2349, 0.1481, 0.9247], ["P", "4e", 0, 0.5523, 0.25], ["N", "8f", 0.1474, 0.1519, 0.498], ["N", "8f", 0.1485, 0.1505, 0.9971], ["H", "4e", 0, -0.0026, 0.25], ["H", "8f", 0.0941, 0.2571, 0.1311], ["H", "8f", 0.1367, 0.1508, 0.3251], ["H", "8f", 0.1788, 0.1744, 0.6705], ["H", "8f", 0.225, 0.0661, 0.8629], ["F", "4e", 0, 0.3834, 0.25], ["F", "4e", 0, 0.7197, 0.25], ["F", "8f", 0.0085, 0.4489, 0.8842], ["F", "8f", 0.0465, 0.0052, 0.1716], ["F", "8f", 0.1656, 0.4486, 0.7679]], "relaxed_in": "r²SCAN+rVV10", "starting_structure": "a measured one from the Crystallography Open Database"}, "ground_state": {"method": "r²SCAN+rVV10", "program": "dft", "energy_above_hull_meV_per_atom": 179, "magnetic_order": "antiferromagnetic"}, "notes_on_the_results": {"notes": ["Electrons: 4.00 mₑ along b, 26.2 at 6° from [101] and 55 at 6° from [10−1], with a harmonic mean of 9.80. Their density-of-states mass, with all bands and valleys, is 9.07 mₑ. At the edge's own wavevector, the next band of its spin lies 0.02 eV higher. Among the states within 0.1 eV of the edge, that vertical distance falls to zero.", "Holes: 14.7 mₑ along b, 22.5 along a and 460 normal to the ab plane, with a harmonic mean of 26.2. Their density-of-states mass, with all bands and valleys, is 13.4 mₑ. Two bands of one spin meet at the edge, to within 5 meV.", "The magnetic cell is twice as large as the crystal's primitive cell. That folds the bands, so the next band can be the same one, brought from another wavevector.", "The remaining notes are on the crystal's structure and ground state.", "Its volume ends 7% smaller than in the measured structure from which it began."], "on_the_method": {"known_error": "We have no test on magnets or on bands as narrow as its electrons' and holes', whose masses depend strongly on the functional, and whose real carriers often hop as small polarons."}}, "run_times": {"this_property": ["r²SCAN+rVV10 single point with band energies, 8 runs (124 atoms, 36 k-points, spin-polarised): from 45 s (bands at 2 k-points) to 6.6 min (bands at 160 k-points) on 16 vCPUs (AMD EPYC), summing to 31 min.", "BoltzTraP2, band interpolation and Boltzmann transport (124 atoms, 24 bands, 140 irreducible k-points): 4 s on 4 vCPUs (AMD EPYC).", "Together these used 8.4 vCPU-hours."]}}